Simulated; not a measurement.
{"formula": "Sr2Zn(OH)6", "space_group": "P2_1/c", "property": "refractive index and optical absorption", "method": {"name": "r²SCAN by independent particles, moved to HSE06's gap, without excitons, local fields, phonons or spin–orbit coupling", "program": "dft", "known_error": "In our tests on 54 crystals with direct gaps over 1.2 eV, it missed the refractive index measured below the gap by 3% on average, while Abbe numbers were about a quarter too high, and absorption near the edge was often only half the measured."}, "notes": ["The remaining notes are on the crystal's structure and ground state.", "The gap in r²SCAN is typically 20 to 30% too narrow, by our tests."], "structure": {"cell": {"a": 5.716, "b": 6.184, "c": 9.849, "beta": 124.78}, "sites": [["Sr", "4e", 0.2812, 0.0753, 0.746], ["Zn", "2a", 0, 0, 0], ["O", "4e", 0.1415, 0.0314, 0.2473], ["O", "4e", 0.2172, 0.7191, 0.0484], ["O", "4e", 0.3878, 0.2107, 0.0556], ["H", "4e", 0.2906, 0.5755, 0.8093], ["H", "4e", 0.3029, 0.7177, 0.9874], ["H", "4e", 0.2868, 0.1818, 0.469]], "relaxed_in": "r²SCAN", "starting_structure": "a measured one from the Crystallography Open Database"}, "values": {"refractive_index_at_long_wavelengths": 1.67, "electronic_permittivity": 2.8, "refractive_index_at_589_nm": 1.69, "birefringence_at_long_wavelengths": 0.009, "birefringence_at_589_nm": 0.009, "abbe_number": 62, "onset_of_direct_absorption_at_1_per_μm_eV": 6.31, "onset_above_band_gap_eV": 0.85, "onset_of_direct_absorption_at_10_per_μm_eV": 6.94, "direct_absorption_at_589_nm_per_μm": 0, "efficiency_of_an_ideal_solar_cell_0.5_μm_thick_by_direct_absorption_percent": 0.0}, "ground_state": {"method": "r²SCAN", "program": "dft", "energy_above_hull_meV_per_atom": 0, "magnetic_order": "none"}, "notes_on_the_results": {"notes": ["Every transition is moved up by 1.28 eV, which makes the least direct gap 5.46 eV, as in HSE06. That is also its band gap.", "The transition across r²SCAN's least direct gap, at Γ, is forbidden or nearly so: its Kane energy 2|p|²/m is under 0.01 eV. The first transition at that point whose mean Kane energy is 1 eV or more lies 0.85 eV higher.", "Direct absorption that is under 1 per μm, but can still matter in a thick piece, begins at the least direct gap of 5.46 eV.", "Some polarisation reaches 1 per μm at 6.26 eV, and at 6.50 eV all of them do, a spread of 0.24 eV. The first polarisation lies perpendicular to the ab plane and the last at 27° from c, 63° apart.", "Up to 12 eV, the mean ε₂, smoothed, has a peak of 3.4 at 10.0 eV.", "The onsets share the error of HSE06's gap. In our tests on crystals other than halides to which it gave 4 to 6 eV, HSE06 missed 14 measured band gaps by 0.4 eV on average, nearly always too narrow, and 28 edges of absorption by as much, either way."]}, "run_times": {"this_property": ["HSE06 single point with band energies (30 atoms, 24 k-points, bands at 4 k-points): 26 s on 16 vCPUs (AMD EPYC).", "r²SCAN single point with independent-particle optics (30 atoms, 60 k-points, 91 empty bands): 6.9 min on 4 vCPUs (AMD EPYC).", "r²SCAN single point with independent-particle optics (30 atoms, 60 k-points, 1 k-point for the optics, 66 empty bands): 12 s on 16 vCPUs (AMD EPYC).", "Together these used 38 vCPU-minutes."]}}